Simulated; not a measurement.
{"material": "5 layers of WSe₂, stacked as AbA CaC AbA BcB CaC", "series": ["5 layers of WSe₂: the stacking changes"], "method": "Plane-wave PAW DFT in VASP, with static nuclei and a dipole correction, for a free-standing stack. It's relaxed in r²SCAN+rVV10 at 380 eV and 12×12 k-points, and again in each of rev-vdW-DF2, optB86b-vdW and LDA, on that method's own lattice. The lattice is the lone layer's. HSE06-D3(BJ) gives single points on the r²SCAN+rVV10 structures, at 350 eV and 6×6 k-points. Levels are generalised Kohn–Sham ones, on the mesh and the lines of symmetry, or for HSE06 on its mesh and at the main method's edges and valleys. Spin–orbit coupling is left out unless it's named, and starts with spin were tried in r²SCAN+rVV10. Each layer's type of structure is assumed, and it may never have been made in that form. The stacking is chosen, and keeps its threefold symmetry. It needn't be the lowest. The FFT grids are set by hand, so that compared runs share them, and VASP warns wherever one is under its accurate size.", "definitions": "A stacking's letters are its planes' sites from the bottom, with capitals for the anions and a space between layers. Two layers are parallel if the sites run the same way from the first plane of each to its second. The binding energy is against the layers alone on the same lattice, per area of one interface, and a spacing is between the facing planes of atoms. The potential's step is the electrostatic potential in the vacuum above less that below, and so is positive where the dipole points up. An electron's vacuum level is that much higher below than above. The polarisation is the dipole per area, which is ε₀ times the step. The moved electrons are those that cross the middle of a gap as the layers are put together.", "known_errors": ["Against measurements, r²SCAN+rVV10's mean absolute error, as a share of their mean, is 16% for the steps of BN's and four dichalcogenides' parallel stacks of 2 to 6 layers (chiefly Wang et al., arXiv:2108.07659, and Cao et al., arXiv:2407.20303; 14 values, mostly too low; 18% in changes between like cases, with 13 of 16 the right way; mark met); 0.3% for hexagonal layers' lattice constants, against their bulk crystals' (11 values, mostly too high; 2.2% in changes between like cases, with 53 of 53 the right way; mark met); 1.6% for the distances between layers' middles, against their bulk crystals' (13 values, mostly too high; 3.4% in changes between like cases, with 67 of 67 the right way; mark met). The marks are our own, and were set beforehand.", "r²SCAN+rVV10's steps are 10% off measured ones in bilayers and 20% in thicker stacks, for BN and dichalcogenides. It puts MoS₂'s above those of WS₂, MoSe₂ and WSe₂, where the one study of all four puts it lowest.", "The LDA has no long-range dispersion. Its binding energies in an early sample of bilayers differ from r²SCAN+rVV10's by 34% (144 cases, mostly below, and 50% at worst).", "Band edges and gaps weren't checked against measurements. These methods' gaps, HSE06's included, are usually under a free layer's quasiparticle gap."], "layers": [{"layer": "WSe₂", "structure": "trigonal prismatic (H)", "r²SCAN+rVV10": {"own_lattice_constant_A": 3.303, "strain_percent": 0.0, "size_of_its_own_step_V": 0.0}}], "each_layer_against_the_one_below": ["parallel", "parallel", "parallel", "parallel"], "lattice_constant_A": {"r²SCAN+rVV10": 3.303, "rev-vdW-DF2": 3.299, "optB86b-vdW": 3.297, "LDA": 3.252}, "binding_energy_meV_per_A2": {"r²SCAN+rVV10": 21.88, "LDA": 12.44}, "spacings_from_the_bottom_A": {"r²SCAN+rVV10": [3.276, 3.269, 3.268, 3.275], "rev-vdW-DF2": [3.186, 3.186, 3.185, 3.185], "optB86b-vdW": [3.199, 3.198, 3.197, 3.198], "LDA": [3.082, 3.089, 3.086, 3.079]}, "potential's_step_mV": {"r²SCAN+rVV10": -98.3, "rev-vdW-DF2": -106.6, "optB86b-vdW": -101.8, "LDA": -131.4, "HSE06-D3(BJ)": -92.7}, "methods_agree_on_its_sign": "yes", "polarisation_pC_per_m": {"r²SCAN+rVV10": -0.87, "rev-vdW-DF2": -0.944, "optB86b-vdW": -0.901, "LDA": -1.163, "HSE06-D3(BJ)": -0.821}, "rise_of_the_mean_potential_at_the_atoms_from_each_layer_to_the_next_mV": {"r²SCAN+rVV10": [53.9, -47.9, -49.3, -54.9], "rev-vdW-DF2": [60.7, -51.9, -53.4, -62.0], "rev-vdW-DF2 with spin–orbit coupling": [59.7, -51.2, -53.0, -61.3], "optB86b-vdW": [57.2, -49.4, -51.0, -58.6], "LDA": [76.0, -63.7, -65.5, -78.1], "HSE06": [51.5, -45.1, -46.4, -52.5]}, "electrons_moved_up_across_each_gap_1e12_per_cm2": {"r²SCAN+rVV10": [-1.53, 1.47, 1.45, 1.5]}, "gap_eV": {"r²SCAN+rVV10": 1.229, "rev-vdW-DF2": 1.035, "rev-vdW-DF2 with spin–orbit coupling": 0.851, "optB86b-vdW": 1.062, "LDA": 0.943, "HSE06": 1.624}, "valence_and_conduction_edges_against_the_vacuum_above_eV": {"r²SCAN+rVV10": [-5.141, -3.913], "rev-vdW-DF2": [-5.168, -4.133], "rev-vdW-DF2 with spin–orbit coupling": [-5.085, -4.234], "optB86b-vdW": [-5.128, -4.066], "LDA": [-5.162, -4.219], "HSE06": [-5.313, -3.689]}, "their_places": {"r²SCAN+rVV10": ["Γ, with 1%, 9%, 30%, 44% and 16% on the layers from the bottom", "0.56 of the way from Γ to K, with 14%, 40%, 31%, 12% and 2% on the layers from the bottom"], "rev-vdW-DF2 with spin–orbit coupling": ["K, with 0%, 0%, 0%, 1% and 99% on the layers from the bottom", "0.56 of the way from Γ to K, with 14%, 42%, 30%, 12% and 2% on the layers from the bottom"], "HSE06": ["Γ, with 2%, 11%, 31%, 42% and 14% on the layers from the bottom", "0.56 of the way from Γ to K, with 13%, 39%, 32%, 13% and 3% on the layers from the bottom"]}, "r²SCAN+rVV10_structure": {"cell_A": [[2.8606, -1.6516, 0.0], [2.8606, 1.6516, 0.0], [0.0, 0.0, 44.0]], "fractional_positions": {"Se": "0.0000 0.0000 0.1618; 0.0000 0.0000 0.2376; 0.6667 0.6667 0.3120; 0.6667 0.6667 0.3878; 0.0000 0.0000 0.4621; 0.0000 0.0000 0.5379; 0.3333 0.3333 0.6122; 0.3333 0.3333 0.6880; 0.6667 0.6667 0.7624; 0.6667 0.6667 0.8382", "W": "0.3333 0.3333 0.1997; 0.0000 0.0000 0.3499; 0.3333 0.3333 0.5000; 0.6667 0.6667 0.6501; 0.0000 0.0000 0.8003"}}, "run_times": ["r²SCAN+rVV10 relaxation in VASP, 3 runs (3 atoms): 64 to 112 s each on 8 vCPUs (AMD EPYC).", "r²SCAN+rVV10 relaxation in VASP (15 atoms): 1,034 s on 16 vCPUs (AMD EPYC).", "r²SCAN+rVV10 single point and bands in VASP (15 atoms): 309 s on 32 vCPUs (AMD EPYC).", "rev-vdW-DF2 relaxation in VASP, 2 runs (3 atoms): 71 to 74 s each on 8 vCPUs (AMD EPYC).", "rev-vdW-DF2 relaxation in VASP (15 atoms): 460 s on 16 vCPUs (AMD EPYC).", "rev-vdW-DF2 single point and bands in VASP (15 atoms): 169 s on 16 vCPUs (Intel Xeon).", "rev-vdW-DF2 single point and bands with spin–orbit coupling in VASP (15 atoms): 1,044 s on 32 vCPUs (AMD EPYC).", "optB86b-vdW relaxation in VASP, 2 runs (3 atoms): 71 to 81 s each on 8 vCPUs (AMD EPYC, Intel Xeon).", "optB86b-vdW relaxation in VASP (15 atoms): 344 s on 16 vCPUs (AMD EPYC).", "optB86b-vdW single point and bands in VASP (15 atoms): 263 s on 16 vCPUs (AMD EPYC).", "LDA relaxation in VASP, 2 runs (3 atoms): 26 to 29 s each on 8 vCPUs (AMD EPYC).", "LDA relaxation in VASP (15 atoms): 522 s on 16 vCPUs (AMD EPYC).", "LDA single point and bands in VASP (15 atoms): 284 s on 16 vCPUs (AMD EPYC).", "r²SCAN+rVV10 single points with spin in VASP (15 atoms): 1,376 s on 16 vCPUs (AMD EPYC).", "r²SCAN+rVV10 single points of the layers, together and alone, in VASP (15 atoms): 752 s on 16 vCPUs (AMD EPYC).", "HSE06-D3(BJ) single point in VASP (15 atoms): 986 s on 32 vCPUs (AMD EPYC)."]}